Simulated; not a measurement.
{"formula": "YPdB4", "space_group": "I4/mmm", "property": "relaxed structure and formation energy", "method": {"name": "r²SCAN", "program": "dft", "known_error": "On alloys and other crystals with few anions or none in our tests, it missed measured formation enthalpies by 0.05 eV per atom and volumes by 1.5% on average. Its competing phases and elements may have used any of our builds. Put on one zero, their energies agreed within 0.13 meV per atom in nine of ten, but about one magnetic run in fifty ended in another state."}, "notes": ["A learned potential took the relaxation's first steps, and DFT finished it. No distortion of lower symmetry was looked for, except any that an order of spins or orbitals brings, so the crystal may be unstable against one.", "The hull is built from a list of measured and predicted phases of these elements, in the same method. Most of those were relaxed by a learned potential and then loosely by DFT, which in a few left the potential's cell as it was.", "In our tests the cohesive energies of 22 transition metals missed by 0.4 eV per atom on average, and a compound carries its elements' errors in proportion.", "The states at the Fermi level are averaged over about 0.1 eV.", "A label such as Y1 counts that element's sites, in the structure's order.", "Our list of phases has no other structure of this formula, so none was compared."], "values": {"formation_energy_eV_per_atom": -0.573, "energy_above_hull_meV_per_atom": 34, "cohesive_energy_eV_per_atom": 6.07, "band_gap_eV": 0.0, "states_at_fermi_level_per_eV_per_atom": 0.22, "unenhanced_sommerfeld_coefficient_mJ_per_K2_per_mol_of_atoms": 0.51, "density_g_per_cm3": 6.0, "volume_Å3_per_atom": 11.0, "magnetic_order": "none", "dimensions_of_bonding": 3, "is_polar": false, "nearest_neighbours_Å": {"B–B": 1.67, "Pd–B": 2.21, "Y–B": 2.83}, "neighbours": {"Y1": "16 B (8 at 2.89 and 8 at 2.96 Å) and 4 Pd at 2.97 Å", "Y2": "16 B (8 at 2.83, 4 at 2.89 and 4 at 2.96 Å), 4 Pd at 3.17 Å and 1 Y at 3.47 Å", "Pd": "6 B (2 at 2.21 and 4 at 2.31 Å), 2 Pd at 2.65 Å and 4 Y (2 at 2.97 and 2 at 3.17 Å) [2 more B at 3.08 Å]", "B1": "4 B (1 at 1.68, 1 at 1.74 and 2 at 1.77 Å), 1 Pd at 2.21 Å and 4 Y (2 at 2.83 and 2 at 2.96 Å)", "B2": "3 B (1 at 1.67 and 2 at 1.77 Å), 2 Pd at 2.31 Å and 4 Y (3 at 2.89 and 1 at 2.96 Å)"}, "lowest_mixture_of_other_formulas": [{"formula": "YB4", "space_group": "P4/mbm", "share_of_atoms": 0.75, "formation_energy_eV_per_atom": -0.66, "structure_is_from": "the Materials Project"}, {"formula": "Pd2B", "space_group": "Pnnm", "share_of_atoms": 0.175, "formation_energy_eV_per_atom": -0.277, "structure_is_from": "the Materials Project"}, {"formula": "Y2Pd6B", "space_group": "R-3m", "share_of_atoms": 0.075, "formation_energy_eV_per_atom": -0.847, "structure_is_from": "Alexandria"}], "energy_above_that_mixture_meV_per_atom": 34}, "structure": {"cell": {"a": 7.842, "c": 8.589}, "sites": [["Y", "4d", 0, 0.5, 0.25], ["Y", "4e", 0, 0, 0.2981], ["Pd", "8i", 0.2387, 0, 0], ["B", "16l", 0.2357, 0.3928, 0], ["B", "16m", 0.2419, 0.2419, 0.1536]], "relaxed_in": "r²SCAN", "before_relaxation": {"source": "a guess, made by putting other elements into another crystal's structure, and relaxing or resizing it with learned potentials", "space_group": "I4/mmm", "cell": {"a": 7.818, "c": 8.607}, "sites": [["Y", "4d", 0, 0.5, 0.25], ["Y", "4e", 0, 0, 0.3025], ["Pd", "8i", 0.2408, 0, 0], ["B", "16l", 0.2363, 0.3928, 0], ["B", "16m", 0.2432, 0.2432, 0.1539]]}}, "notes_on_the_results": {"notes": ["The formation energy is relative to hcp Y (ferromagnetic in r²SCAN, unlike the real metal; the moments lower that metal by about 40 meV per Y atom), fcc Pd (ferromagnetic in r²SCAN, unlike the real metal; the moments lower that metal by about 10 meV per Pd atom) and α-rhombohedral B.", "The relaxed crystal is itself among the listed phases, one built by analogy with a form of YNiB₄.", "No lower state came from starting with parallel or opposed spins. The first, coarse run had moments, which died in the relaxation."]}, "run_times": {"relaxation_and_ground_state": ["The learned potential PET-MAD, first guess at the structure, which DFT may not use (24 atoms): 15 s on 4 vCPUs (AMD EPYC).", "r²SCAN single point, 3 runs (24 atoms): from 15 s (5×5×5 k-mesh, light settings) to 17 s (32 k-points, spin-polarised) on 4 vCPUs, summing to 48 s.", "r²SCAN single point, 9 runs: from 7 s (24 atoms, 5×5×5 k-mesh, spin-polarised, light settings) to 19 s (48 atoms, 64 k-points, spin-polarised, light settings) on 16 vCPUs (AMD EPYC), summing to 1.8 min.", "r²SCAN relaxation, 2 runs (24 atoms, 192 k-points, spin-polarised, 6 steps): 19 to 21 s each on 16 vCPUs (AMD EPYC).", "r²SCAN single point with band energies (24 atoms, 192 k-points, bands at 94 k-points): 13 s on 16 vCPUs (AMD EPYC).", "Together these used 47 vCPU-minutes."]}}